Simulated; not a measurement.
{"formula": "AlCrRhO6", "space_group": "P4_2nm", "property": "Bader charges", "method": {"name": "r²SCAN, with Bader's analysis of the density", "program": "our DFT code", "known_error": "In our tests on over 100 crystals, our DFT code's and VASP's mean charges of an element differed by 0.01 e in the median, and by about 0.3 e at most, in perchlorates, where our DFT code's match a calculation with all the electrons."}, "notes": ["A Bader charge is not an oxidation state: in a salt it's usually smaller, and in an alloy it also counts how the atoms share the space.", "Our own script averages the atoms' charges, and gives any maximum of the density on a bond between two like atoms of a non-metal or metalloid to those atoms.", "Electrons between the atoms, as in an electride, count as an atom's unless the density has a maximum there.", "The remaining notes are on the crystal's structure and ground state.", "Without a U, r²SCAN can turn an insulating oxide or halide with moments into a metal.", "r²SCAN can give a metal moments that are too large, or that the real one lacks, and can choose the wrong order."], "caution": "The crystal's structure or ground state is in some doubt; see the notes after the results.", "values": {"mean_charges_e": {"Al": 2.59, "Cr": 2.14, "Rh": 1.78, "O": -1.09}, "mean_basin_volumes_Å3": {"Al": 3.2, "Cr": 6.5, "Rh": 10.3, "O": 11.0}}, "structure": {"cell": {"a": 4.432, "c": 8.77}, "sites": [["Al", "2a", 0, 0, 0], ["Cr", "2a", 0, 0, 0.3314], ["Rh", "2a", 0, 0, 0.6676], ["O", "4c", 0.19, 0.19, 0.1665], ["O", "4c", 0.1994, 0.1994, 0.8393], ["O", "4c", 0.1976, 0.1976, 0.4933]], "relaxed_in": "r²SCAN", "starting_structure": "a calculated one from the Alexandria database"}, "ground_state": {"method": "r²SCAN", "program": "our DFT code", "energy_above_hull_meV_per_atom": 71, "magnetic_order": "ferrimagnetic"}, "notes_on_the_results": {"notes": ["The remaining notes are on the crystal's structure and ground state.", "The ground state leaves out spin–orbit coupling, which is strong on Rh, and can change or remove the moments, and with them the order and any gap."]}, "run_times": {"this_property": ["Our DFT code, r²SCAN single point with Bader charges (18 atoms, 512 k-points, spin-polarised): 36 s on 16 vCPUs (AMD EPYC)."]}}